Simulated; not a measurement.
{"formula": "KPuVO5", "space_group": "C2/c", "property": "relaxed structure and formation energy", "method": {"name": "r²SCAN+U (U = 1 eV on Pu and 1 eV on V)", "program": "dft", "known_error": "On 18 oxides and halides of Np and Pu in our tests, each left out of the fit of its elements' energies, it missed measured formation enthalpies by 0.04 eV per atom on average, but, partly against estimated enthalpies, it put some halides 0.05 to 0.27 too low."}, "notes": ["A learned potential took the relaxation's first steps, and DFT finished it. No distortion of lower symmetry was looked for, except any that an order of spins or orbitals brings, so the crystal may be unstable against one.", "The values with spin–orbit coupling rest on a further run, with no atom moved and the spins started along c. All the others leave it out.", "The hull is built from a list of measured and predicted phases of these elements, in the same method. Most of those were relaxed by a learned potential and then loosely by DFT, which in a few left the potential's cell as it was.", "The energies of the metals with a U, and of O₂, F₂ and Cl₂, each have a shift that is fitted to measured formation enthalpies.", "The density takes Pu's mass number as 244.", "A label such as O1 counts that element's sites, in the structure's order.", "The formation energy is relative to bcc K, Pu's fitted energy, V's fitted energy and O₂'s fitted energy.", "Our list of phases has no other structure of this formula, so none was compared.", "The moments on plutonium are the spins alone, without the orbital moment, which opposes the spin and is usually as large or larger. The real moments on plutonium, and their order, may be quite different, or they may vanish.", "Plutonium has no stable isotope, so this crystal is radioactive.", "The formation energy isn't corrected for spin–orbit coupling.", "In our tests on NpO₂ and PuO₂, the gap in r²SCAN+U was 0.9 to 1.4 eV too narrow (against the measured gaps in McCleskey et al., J. Appl. Phys. 113, 013515, 2013).", "r²SCAN+U can choose the wrong magnetic order, or give one to a crystal that really has none."], "caution": "Some of these results are doubtful; see the notes after them.", "structure": {"cell": {"a": 7.468, "b": 9.856, "c": 7.902, "beta": 114.78}, "sites": [["K", "4e", 0, 0.3344, 0.25], ["Pu", "4a", 0, 0, 0], ["V", "4e", 0, 0.6848, 0.25], ["O", "4e", 0, 0.0698, 0.25], ["O", "8f", 0.0893, 0.2145, 0.6241], ["O", "8f", 0.1812, 0.4196, 0.8976]], "relaxed_in": "r²SCAN+U (U = 1 eV on Pu and 1 eV on V)", "before_relaxation": {"source": "a calculated one from the Alexandria database", "space_group": "C2/c", "cell": {"a": 7.528, "b": 9.899, "c": 7.929, "beta": 114.15}, "sites": [["K", "4e", 0, 0.3332, 0.25], ["Pu", "4a", 0, 0, 0], ["V", "4e", 0, 0.6843, 0.25], ["O", "4e", 0, 0.0654, 0.25], ["O", "8f", 0.0869, 0.213, 0.6182], ["O", "8f", 0.1845, 0.4223, 0.8942]]}}, "values": {"formation_energy_eV_per_atom": -2.819, "energy_above_hull_meV_per_atom": 52, "band_gap_eV": 1.35, "gap_is_direct": true, "least_direct_gap_eV": 1.35, "density_g_per_cm3": 5.21, "volume_Å3_per_atom": 16.5, "magnetic_order": "ferromagnetic", "kind_of_order_is_decided_in_this_method": false, "net_moment_μB_per_formula_unit": 4.0, "band_gap_with_spin_orbit_eV": 1.29, "dimensions_of_bonding": 3, "is_polar": false, "nearest_neighbours_Å": {"V–O": 1.71, "Pu–O": 2.09, "K–O": 2.61}, "neighbours": {"K": "7 O at 2.61 to 2.99 Å", "Pu": "6 O (2 at 2.09 and 4 at 2.31 Å) [PuO₆ octahedron, uneven bonds, angles 85 to 95°]", "V": "4 O (2 at 1.71 and 2 at 1.73 Å) [VO₄ tetrahedron]", "O1": "2 Pu at 2.09 Å (142° apart) and 1 K at 2.61 Å", "O2": "1 V at 1.73 Å, 1 Pu at 2.31 Å and 2 K at 2.84 and 2.99 Å", "O3": "1 V at 1.71 Å, 1 Pu at 2.31 Å and 1 K at 2.78 Å"}, "shortest_distances_of_other_pairs_Å": {"K–V": 3.45, "Pu–V": 3.68, "K–Pu": 3.79, "Pu–Pu": 3.95}, "lowest_mixture_of_other_formulas": [{"formula": "KVO3", "space_group": "Pbcm", "share_of_atoms": 0.625, "formation_energy_eV_per_atom": -2.426, "structure_is_from": "the Materials Project"}, {"formula": "PuO2", "space_group": "Fm-3m", "share_of_atoms": 0.375, "formation_energy_eV_per_atom": -3.613, "structure_is_from": "the Materials Project"}], "energy_above_that_mixture_meV_per_atom": 52}, "notes_on_the_results": {"notes": ["Another state ties with parallel spins, which are shown by convention.", "Through its 6 O, Pu shares corners with 2 Pu (Pu–O–Pu 142°) and 4 V. Through its 4 O, V shares corners with 4 Pu. That count leaves out K.", "The magnetic order is undecided, since the lowest states are too close to rank with confidence.", "Occupations of the f and d shells' natural orbitals, out of 1 for each spin, with U = 1 eV on Pu and 1 eV on V: Pu, majority 0.99, 0.98 × 3, 0.24, 0.15, 0.12 and minority 0.16, 0.09 × 2, 0.04 × 2, 0.02, 0.00; V, majority 0.36, 0.35, 0.34, 0.31, 0.28 and minority 0.35, 0.34 × 2, 0.29, 0.28. These 5f orbitals are found without spin–orbit coupling, which would mix them, so the real states are combinations of them.", "The electrons with a U may settle in several states, and this is the lowest that a search found in this cell.", "The band gap is direct, at Γ. Both edges of the gap belong to the majority spin."]}, "run_times": {"relaxation_and_ground_state": ["The learned potential PET-OMat, first guess at the structure, which DFT may not use (16 atoms): 7 s on 4 vCPUs (Intel Xeon).", "r²SCAN+U single point, 14 runs (spin-polarised): from 20 s (16 atoms, 3×3×3 k-mesh, light settings) to 2.0 min (32 atoms, 12 k-points, light settings) on 4 vCPUs (Intel Xeon), summing to 14 min.", "r²SCAN+U single point, 6 runs (spin-polarised): from 26 s (32 atoms, 18 k-points, light settings) to 2.2 min (32 atoms, 80 k-points) on 16 vCPUs (Intel Xeon), summing to 7.9 min.", "r²SCAN+U search for the lowest filling of the orbitals, 2 runs (16 atoms, 12 k-points, spin-polarised, light settings): 29 to 86 s each on 4 vCPUs (Intel Xeon).", "r²SCAN+U relaxation (16 atoms, 36 k-points, spin-polarised, 7 steps): 2.8 min on 16 vCPUs (Intel Xeon).", "r²SCAN+U single point with band energies, 2 runs (16 atoms, 160 k-points, spin-polarised): 57 s (bands at 23 k-points) and 60 s (bands at 106 k-points) on 16 vCPUs (Intel Xeon).", "r²SCAN+U single point with band energies (16 atoms, 24 k-points, bands at 16 k-points, spin-polarised): 51 s on 4 vCPUs (Intel Xeon).", "r²SCAN+U+SOC single point with band energies (16 atoms, 24 k-points, bands at 16 k-points): 7.7 min on 16 vCPUs (Intel Xeon).", "Together these used 6.5 vCPU-hours."]}}